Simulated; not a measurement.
{"formula": "RbAgCo2Cl6", "space_group": "C2/c", "property": "relaxed structure and formation energy", "method": {"name": "r²SCAN+U+rVV10 (U = 2.3 eV on Co)", "program": "dft", "known_error": "On oxides and halides with a U in our tests, it missed measured formation enthalpies by 0.03 eV per atom and volumes by 2% on average. Its competing phases and elements may have used any of our builds. Put on one zero, their energies agreed within 0.13 meV per atom in nine of ten, but about one magnetic run in fifty ended in another state."}, "notes": ["A learned potential took the relaxation's first steps, and DFT finished it. No distortion of lower symmetry was looked for, except any that an order of spins or orbitals brings, so the crystal may be unstable against one.", "The hull is built from a list of measured and predicted phases of these elements, in the same method. Most of those were relaxed by a learned potential and then loosely by DFT, which in a few left the potential's cell as it was.", "The energies of the metals with a U, and of O₂, F₂ and Cl₂, each have a shift that is fitted to measured formation enthalpies.", "A label such as Cl1 counts that element's sites, in the structure's order.", "The formation energy is relative to bcc Rb, fcc Ag, Co's fitted energy and Cl₂'s fitted energy.", "Our list of phases has no other structure of this formula, so none was compared.", "In our tests on five chlorides and bromides, the gap in r²SCAN with a U was up to 1.5 eV too narrow.", "r²SCAN+U+rVV10 can choose the wrong magnetic order, or give one to a crystal that really has none."], "caution": "Some of these results are doubtful; see the notes after them.", "values": {"formation_energy_eV_per_atom": -1.182, "energy_above_hull_meV_per_atom": 44, "band_gap_eV": 2.4, "gap_is_direct": false, "least_direct_gap_eV": 2.46, "density_g_per_cm3": 3.37, "volume_Å3_per_atom": 25.83, "magnetic_order": "antiferromagnetic", "kind_of_order_is_decided_in_this_method": true, "net_moment_μB_per_formula_unit": 0.0, "dimensions_of_bonding": 3, "is_polar": false, "nearest_neighbours_Å": {"Co–Cl": 2.23, "Ag–Cl": 2.7, "Rb–Cl": 3.23}, "neighbours": {"Rb": "8 Cl at 3.23 to 3.39 Å", "Ag": "6 Cl (2 at 2.70, 2 at 2.71 and 2 at 2.84 Å) [AgCl₆ octahedron, angles 78 to 117°]", "Co": "4 Cl at 2.23 to 2.33 Å [CoCl₄ tetrahedron, angles 101 to 114°]", "Cl1": "1 Co at 2.23 Å, 2 Ag at 2.71 and 2.84 Å and 1 Rb at 3.23 Å", "Cl2": "2 Co at 2.32 and 2.33 Å (124° apart) and 2 Rb at 3.37 and 3.39 Å", "Cl3": "1 Co at 2.24 Å, 1 Ag at 2.70 Å (Co–Cl–Ag 130°) and 1 Rb at 3.27 Å"}, "lowest_mixture_of_other_formulas": [{"formula": "RbCoCl3", "space_group": "P6_3/mmc", "share_of_atoms": 0.5, "formation_energy_eV_per_atom": -1.568, "structure_is_from": "the Materials Project"}, {"formula": "CoCl2", "space_group": "R-3m", "share_of_atoms": 0.3, "formation_energy_eV_per_atom": -1.06, "structure_is_from": "the Materials Project"}, {"formula": "AgCl", "space_group": "Fm-3m", "share_of_atoms": 0.2, "formation_energy_eV_per_atom": -0.617, "structure_is_from": "the Materials Project"}], "energy_above_that_mixture_meV_per_atom": 44}, "structure": {"cell": {"a": 13.158, "b": 11.688, "c": 7.007, "beta": 106.49}, "sites": [["Rb", "4e", 0, 0.1927, 0.25], ["Ag", "4e", 0, 0.6075, 0.25], ["Co", "8f", 0.2146, 0.0916, 0.7657], ["Cl", "8f", 0.1087, 0.4214, 0.1375], ["Cl", "8f", 0.1348, 0.0324, 0.0051], ["Cl", "8f", 0.1599, 0.271, 0.6783]], "relaxed_in": "r²SCAN+U+rVV10 (U = 2.3 eV on Co)", "before_relaxation": {"source": "a calculated one from the Alexandria database", "space_group": "C2/c", "cell": {"a": 13.271, "b": 12.19, "c": 7.119, "beta": 106.61}, "sites": [["Rb", "4e", 0, 0.1952, 0.25], ["Ag", "4e", 0, 0.6025, 0.25], ["Co", "8f", 0.2129, 0.0863, 0.7769], ["Cl", "8f", 0.1116, 0.4237, 0.1297], ["Cl", "8f", 0.142, 0.0315, 0.0223], ["Cl", "8f", 0.1524, 0.2547, 0.6906]]}}, "notes_on_the_results": {"notes": ["Through its 6 Cl, Ag shares edges with 2 Ag, and corners with 6 Co. Through its 4 Cl, Co shares corners with 3 Ag and 2 Co (Co–Cl–Co 124°). That count leaves out Rb.", "Occupations of the d shells' natural orbitals, out of 1 for each spin, with U = 2.3 eV on Co: Co, majority 1.00 × 4, 0.99 and minority 0.99 × 2, 0.13, 0.10 × 2.", "The electrons with a U may settle in several states, and this is the lowest that a search found in this cell.", "The band gap is indirect, from a point near k = (0.2, 0, −0.13) to the zone-boundary point k = (1, 0, 0). The least direct gap lies at a point near k = (0, 0.36, 0). Here k is in the reciprocal axes of the conventional cell."]}, "run_times": {"relaxation_and_ground_state": ["The learned potential PET-OMat, first guess at the structure, which DFT may not use (20 atoms): 14 s on 4 vCPUs (AMD EPYC).", "r²SCAN+U+rVV10 single point, 16 runs (spin-polarised): from 10 s (20 atoms, 24 k-points, light settings) to 59 s (20 atoms, 90 k-points) on 16 vCPUs, summing to 6.4 min.", "r²SCAN+U+rVV10 single point, 3 runs (20 atoms, light settings): from 24 s (24 k-points) to 49 s (12 k-points, spin-polarised) on 4 vCPUs (Intel Xeon), summing to 1.7 min.", "r²SCAN+U+rVV10 search for the lowest filling of the orbitals, 2 runs (20 atoms, 9 k-points, spin-polarised, light settings): 97 s to 4.5 min each on 4 vCPUs (Intel Xeon).", "r²SCAN+U+rVV10 relaxation (20 atoms, 24 k-points, spin-polarised, 7 steps): 30 s on 16 vCPUs (Intel Xeon).", "r²SCAN+U+rVV10 single point with band energies, 2 runs (20 atoms, 90 k-points, spin-polarised): 66 s (bands at 24 k-points) and 97 s (bands at 36 k-points) on 16 vCPUs (Intel Xeon).", "Together these used 3.1 vCPU-hours."]}}